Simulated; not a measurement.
{"formula": "Ag2VO2(PO4)", "space_group": "C2/m", "property": "Bader charges", "method": {"name": "r²SCAN, with Bader's analysis of the density", "program": "our DFT code", "known_error": "In our tests on over 100 crystals, our DFT code's and VASP's mean charges of an element differed by 0.01 e in the median, and by about 0.3 e at most, in perchlorates, where our DFT code's match a calculation with all the electrons."}, "notes": ["Sites are numbered by element in the order of the structure's list, and are given only where an element's atoms differ by 0.05 e or more.", "A Bader charge is not an oxidation state: in a salt it's usually smaller, and in an alloy it also counts how the atoms share the space.", "Our own script averages the atoms' charges, and gives any maximum of the density on a bond between two like atoms of a non-metal or metalloid to those atoms.", "The remaining notes are on the crystal's structure and ground state.", "r²SCAN puts Cu's and Ag's filled d levels too high, so such a compound's gap is typically 0.8 to 1.5 eV too narrow, and can close."], "structure": {"cell": {"a": 12.332, "b": 6.25, "c": 6.332, "beta": 90.44}, "sites": [["Ag", "8j", 0.1184, 0.2442, 0.1168], ["V", "4i", 0.3838, 0, 0.4111], ["P", "4i", 0.1523, 0, 0.6488], ["O", "4i", 0.0944, 0, 0.8613], ["O", "4i", 0.2768, 0, 0.678], ["O", "4i", 0.298, 0, 0.2151], ["O", "4i", 0.4934, 0, 0.7063], ["O", "8j", 0.1186, 0.1983, 0.5189]], "relaxed_in": "r²SCAN", "starting_structure": "a measured one from the Crystallography Open Database"}, "values": {"mean_charges_e": {"Ag": 0.75, "V": 2.3, "P": 3.88, "O": -1.28}, "charges_of_unlike_sites_e": {"O1": -1.46, "O2": -1.48, "O3": -0.88, "O4": -0.99, "O5": -1.44}, "mean_basin_volumes_Å3": {"Ag": 18.0, "V": 6.6, "P": 2.7, "O": 12.8}}, "ground_state": {"method": "r²SCAN", "program": "our DFT code", "energy_above_hull_meV_per_atom": 0, "magnetic_order": "none"}, "run_times": {"this_property": ["Our DFT code, r²SCAN single point with Bader charges (20 atoms, 144 k-points): 15 s on 16 vCPUs (AMD EPYC)."]}}